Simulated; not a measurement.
{"formula": "ZrIr", "space_group": "Pm-3m", "property": "relaxed structure and ground state", "method": {"name": "PBE", "program": "VASP 6.6.1", "in_general": "The crystal is relaxed with density functional theory in VASP, a plane-wave PAW code, using PBE, a GGA functional, with spin. DFT starts from a learned potential's guess (PET-MAD or PET-OMat) where that lies near the starting structure, and from the starting structure too where the guess goes far. A few collinear magnetic orders are tried wherever a moment survives, and the relaxation keeps the starting symmetry unless such an order lowers it. All this is at 0 K, for perfectly ordered crystals, without zero-point energy, spin–orbit coupling, a Hubbard U or long-range dispersion forces. VASP gives the energies, forces and stresses, and our own optimiser moves the atoms and the cell, with the stress corrected for the finite cutoff."}, "structure": {"cell": {"a": 3.305}, "sites": [["Zr", "1a", 0, 0, 0], ["Ir", "1b", 0.5, 0.5, 0.5]], "relaxed_in": "PBE", "starting_structure": "a calculated one from the Materials Project", "before_relaxation": {"space_group": "Pm-3m", "cell": {"a": 3.317}, "sites": [["Zr", "1a", 0, 0, 0], ["Ir", "1b", 0.5, 0.5, 0.5]]}}, "values": {"volume_Å3_per_atom": 18.06, "density_g_per_cm3": 13.03, "formation_energy_eV_per_atom": -0.793, "band_gap_eV": 0.0, "magnetic_order": "none"}, "notes_on_the_results": {"notes": ["Relaxed ZrIr: space group Pm-3m, 2 atoms in the primitive cell, 18.06 Å³ per atom, 13.03 g/cm³", "Neighbours: Zr has 8 Ir at 2.86 Å and 6 Zr at 3.31 Å. Ir has 8 Zr at 2.86 Å and 6 Ir at 3.31 Å.", "Formation energy: −0.793 eV per atom, from hcp Zr (space group P6_3/mmc) and fcc Ir (space group Fm-3m).", "Magnetism: no moments. No lower state came from starting with parallel or opposed spins. The first, coarse run had moments, which died in the relaxation.", "Band gap (PBE): none, so it is a metal. The density of states at the Fermi level, averaged over about 0.1 eV, is 0.94 per eV per atom."]}, "run_times": {"this_calculation": ["The learned potential PET-MAD, first guess at the structure, which DFT may not use (2 atoms): 11 s on 4 vCPUs (Intel Xeon).", "VASP, PBE single point, 7 runs (light settings): from 11 s (2 atoms, 1,024 k-points) to 47 s (4 atoms, 512 k-points, spin-polarised) on 16 vCPUs, summing to 2.5 min.", "The learned potential PET-OMat, finite-difference Hessian to precondition DFT's relaxation, 3 runs (2 atoms): 9 to 10 s each on 4 vCPUs (AMD EPYC), summing to 29 s.", "VASP, PBE relaxation, 3 runs (2 atoms, 2 steps): from 20 s (3,456 k-points) to 24 s (1,372 k-points, spin-polarised) on 16 vCPUs, summing to 65 s.", "VASP, PBE single point with band energies (2 atoms, 1,372 k-points, bands at 118 k-points): 11 s on 16 vCPUs (Intel Xeon).", "Together these used 63 vCPU-minutes."]}}